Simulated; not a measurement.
{"formula": "La2NiGa7", "space_group": "I4_1md", "property": "relaxed structure and formation energy", "method": {"name": "r²SCAN", "program": "dft", "known_error": "On alloys and other crystals with few anions or none in our tests, it missed measured formation enthalpies by 0.05 eV per atom and volumes by 1.5% on average. Its competing phases and elements may have used any of our builds. Put on one zero, their energies agreed within 0.13 meV per atom in nine of ten, but about one magnetic run in fifty ended in another state."}, "notes": ["A learned potential took the relaxation's first steps, and DFT finished it. No distortion of lower symmetry was looked for, except any that an order of spins or orbitals brings, so the crystal may be unstable against one.", "The hull is built from a list of measured and predicted phases of these elements, in the same method. Most of those were relaxed by a learned potential and then loosely by DFT, which in a few left the potential's cell as it was.", "In our tests the cohesive energies of 22 transition metals missed by 0.4 eV per atom on average, and a compound carries its elements' errors in proportion.", "The states at the Fermi level are averaged over about 0.1 eV.", "A label such as La1 counts that element's sites, in the structure's order.", "The formation energy is relative to double hcp La, ferromagnetic fcc Ni and α-Ga."], "structure": {"cell": {"a": 6.143, "c": 20.609}, "sites": [["La", "4a", 0, 0, 0], ["La", "4a", 0, 0, 0.4963], ["Ni", "4a", 0, 0, 0.6797], ["Ga", "4a", 0, 0, 0.1813], ["Ga", "4a", 0, 0, 0.3031], ["Ga", "4a", 0, 0, 0.793], ["Ga", "16c", 0.2317, 0.2582, 0.8723]], "relaxed_in": "r²SCAN", "before_relaxation": {"source": "a guess, made by putting other elements into another crystal's structure, and relaxing or resizing it with learned potentials", "space_group": "I4_1md", "cell": {"a": 6.098, "c": 20.765}, "sites": [["La", "4a", 0, 0, 0], ["La", "4a", 0, 0, 0.4965], ["Ni", "4a", 0, 0, 0.6815], ["Ga", "4a", 0, 0, 0.1829], ["Ga", "4a", 0, 0, 0.3034], ["Ga", "4a", 0, 0, 0.7944], ["Ga", "16c", 0.2331, 0.2589, 0.8731]]}}, "values": {"formation_energy_eV_per_atom": -0.657, "energy_above_hull_meV_per_atom": 0, "cohesive_energy_eV_per_atom": 3.9, "band_gap_eV": 0.0, "states_at_fermi_level_per_eV_per_atom": 0.25, "unenhanced_sommerfeld_coefficient_mJ_per_K2_per_mol_of_atoms": 0.58, "density_g_per_cm3": 7.04, "volume_Å3_per_atom": 19.44, "magnetic_order": "none", "dimensions_of_bonding": 3, "is_polar": true, "nearest_neighbours_Å": {"Ni–Ga": 2.34, "Ga–Ga": 2.51, "La–Ga": 3.2}, "neighbours": {"La1 and La2": "14 Ga at 3.20 to 3.40 Å and 2 Ni at 3.36 to 3.40 Å", "Ni": "5 Ga (1 at 2.34 and 4 at 2.37 Å) and 4 La (2 at 3.36 and 2 at 3.40 Å)", "Ga1": "5 Ga (1 at 2.51 and 4 at 2.59 Å) and 4 La (2 at 3.35 and 2 at 3.38 Å)", "Ga2": "5 Ga (1 at 2.51 and 4 at 2.64 Å) and 4 La (2 at 3.26 and 2 at 3.29 Å)", "Ga3": "1 Ni at 2.34 Å, 4 Ga at 2.69 Å and 4 La (2 at 3.20 and 2 at 3.22 Å)", "Ga4": "1 Ni at 2.37 Å, 7 Ga at 2.59 to 3.30 Å and 4 La at 3.31 to 3.40 Å [distorted cuboctahedron]"}, "lowest_mixture_of_other_formulas": [{"formula": "La3NiGa10", "space_group": "Pmmm", "share_of_atoms": 0.84, "formation_energy_eV_per_atom": -0.663, "structure_is_by_analogy": true}, {"formula": "Ni2Ga3", "space_group": "P-3m1", "share_of_atoms": 0.1, "formation_energy_eV_per_atom": -0.426, "structure_is_from": "the Materials Project"}, {"formula": "LaGa2", "space_group": "P6/mmm", "share_of_atoms": 0.06, "formation_energy_eV_per_atom": -0.819, "structure_is_from": "the Materials Project"}], "energy_above_that_mixture_meV_per_atom": -8}, "notes_on_the_results": {"notes": ["Learned potentials relaxed some other structures of this formula and put them higher, and DFT didn't calculate them, so one may still be lower. The nearest is in space group P4mm, and is estimated to lie about 20 meV per atom higher.", "The relaxed crystal is itself among the listed phases, one built by analogy with a form of La₂NiAl₇.", "No lower state came from starting with parallel or opposed spins.", "Its electrons could fill whole bands, but these overlap the next by at least 0.86 eV."]}, "run_times": {"relaxation_and_ground_state": ["The learned potential PET-OMat, first guess at the structure, which DFT may not use (20 atoms): 13 s on 4 vCPUs (AMD EPYC).", "r²SCAN single point, 3 runs (20 atoms): from 23 s (100 k-points, light settings) to 33 s (32 k-points, spin-polarised) on 4 vCPUs (AMD EPYC), summing to 86 s.", "r²SCAN single point, 7 runs: from 14 s (20 atoms, 100 k-points, spin-polarised, light settings) to 55 s (40 atoms, 64 k-points, spin-polarised, light settings) on 16 vCPUs, summing to 3.5 min.", "r²SCAN relaxation, 2 runs (20 atoms): 18 s (100 k-points, 5 steps) and 21 s (243 k-points, 6 steps) on 16 vCPUs (AMD EPYC).", "r²SCAN single point with band energies (20 atoms, 147 k-points, bands at 60 k-points): 28 s on 16 vCPUs (AMD EPYC).", "Together these used 80 vCPU-minutes."]}}